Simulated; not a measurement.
{"formula": "CsSmGeSe4", "space_group": "P2_12_12_1", "property": "relaxed structure and ground state", "method": {"name": "B3LYP", "program": "our DFT code", "in_general": "The crystal is relaxed with density functional theory in our DFT code, a plane-wave PAW code, using B3LYP, a hybrid functional that was fitted to molecules, with a fifth of exact exchange, with spin. DFT starts from a learned potential's guess (PET-MAD or PET-OMat) where that lies near the starting structure, and from the starting structure too where the guess goes far. A few collinear magnetic orders are tried wherever a moment survives, and the relaxation keeps the starting symmetry unless such an order lowers it. All this is at 0 K, for perfectly ordered crystals, without zero-point energy, spin–orbit coupling, a Hubbard U or long-range dispersion forces. Here r²SCAN relaxes each crystal first and searches its magnetic orders. B3LYP then relaxes it again on a coarser k-mesh, and its energy is corrected to the usual mesh by the change that r²SCAN shows between the two. In HSE06, where we tested it, that leaves an error of about 2 meV per atom in an insulator, and up to 20 in a metal. Where both functionals give a crystal no moments and a gap of over 0.15 eV, and r²SCAN shows that the coarser mesh displaces its structure, that is corrected in the same way.", "caveats": ["Sm's empty 4f level may really lie below the conduction band, and narrow the gap.", "Holding 4f in the core can leave false steps in formation energy against La and Lu, which keep it in the valence. We haven't measured them in B3LYP. A frozen 4f shell overstates the lanthanides' contraction. In our r²SCAN tests against measured cells, insulators' volumes were typically 2% too large with Pr or Nd and 1 to 2% too small with Dy to Tm, against 0.5% too large with Y, La or Lu.", "Our PAW files hold the 4f electrons of Sm in the core, as those of a trivalent ion, so its 4f moments and levels are left out unless a method treats that shell by name."]}, "notes": ["Sm is calculated as trivalent, with its 4f electrons held in the core, so their moment and levels are left out. Its PAW file is pslibrary's, regenerated by Quantum ESPRESSO 7.5's atomic code with an added f projector that was set by agreement with VASP."], "structure": {"cell": {"a": 7.008, "b": 7.292, "c": 19.137}, "sites": [["Cs", "4a", -0.0315, 0.0002, 0.0332], ["Sm", "4a", 0.2092, 0.5254, 0.7269], ["Ge", "4a", 0.2099, 0.0117, 0.3314], ["Se", "4a", 0.0596, 0.7545, 0.8524], ["Se", "4a", 0.0588, 0.5073, 0.0945], ["Se", "4a", 0.0987, 0.2574, 0.8425], ["Se", "4a", 0.0952, 0.0851, 0.2181]], "relaxed_in": "B3LYP", "starting_structure": "a measured one from the Crystallography Open Database", "before_relaxation": {"space_group": "P2_12_12_1", "cell": {"a": 6.707, "b": 7.067, "c": 18.334}, "sites": [["Cs", "4a", 0.007, 0.0073, 0.0307], ["Sm", "4a", 0.2068, 0.5184, 0.7265], ["Ge", "4a", 0.2108, 0.0177, 0.3356], ["Se", "4a", 0.0556, 0.7395, 0.8564], ["Se", "4a", 0.0641, 0.5145, 0.0879], ["Se", "4a", 0.0958, 0.2576, 0.8492], ["Se", "4a", 0.1034, 0.0794, 0.2161]]}}, "values": {"volume_Å3_per_atom": 34.93, "density_g_per_cm3": 4.56, "formation_energy_eV_per_atom": -1.341, "band_gap_eV": 2.93, "least_direct_gap_eV": 2.93, "magnetic_order_without_4f_moments": "none"}, "measured": ["Measured at 298 K: a = 6.707 Å, b = 7.067 Å and c = 18.334 Å (Martin and Dorhout, Inorganic Chemistry, 2003; COD 4310304). The relaxed volume is 12.5% larger. In the measured cell, the relaxed fractional coordinates put every atom within 0.27 Å of its measured place. One Cs atom's nearest Ge in the measured crystal lies at 4.05 Å, and in the relaxed one those two lie 4.47 Å apart. Either the calculation or the measurement may be at fault, since published coordinates are often much less sure than the cell."], "notes_on_the_results": {"notes": ["Relaxed CsSmGeSe₄: space group P2_12_12_1, 28 atoms in the primitive cell, 34.93 Å³ per atom, 4.56 g/cm³", "Neighbours: Cs has 8 Se at 3.70 to 4.20 Å [1 more Se at 4.81 Å]. Sm has 7 Se at 3.01 to 3.16 Å. Ge has 4 Se at 2.36 to 2.39 Å [GeSe₄ tetrahedron, angles 101 to 117°]. Se1 and Se3 have 1 Ge at 2.38 to 2.39 Å, 2 Sm at 3.05 to 3.12 Å and 2 Cs at 3.94 to 4.20 Å. Se2 has 1 Ge at 2.36 Å, 1 Sm at 3.02 Å and 3 Cs (1 at 3.77, 1 at 3.83 and 1 at 3.93 Å). Se4 has 1 Ge at 2.37 Å, 2 Sm at 3.01 and 3.16 Å and 1 Cs at 3.70 Å. The shortest Sm–Ge distance is 3.68 Å.", "DFT ends in this structure both from the starting structure and from a learned potential's guess. Those two relaxations were in r²SCAN, from whose result B3LYP went on.", "Formation energy: −1.341 eV per atom, from bcc Cs (space group Im-3m), rhombohedral Sm (space group R-3m), Ge (space group Fd-3m) and trigonal Se (space group P3_121).", "Holding 4f in the core can leave false steps in formation energy against La and Lu, which keep it in the valence. We haven't measured them in B3LYP. A frozen 4f shell overstates the lanthanides' contraction. In our r²SCAN tests against measured cells, insulators' volumes were typically 2% too large with Pr or Nd and 1 to 2% too small with Dy to Tm, against 0.5% too large with Y, La or Lu. Sm's empty 4f level may really lie below the conduction band, and narrow the gap.", "Magnetism: no moments. Sm's 4f moment is left out, since its 4f electrons are held in the core.", "r²SCAN had relaxed the crystal to 32.16 Å³ per atom.", "Band gap (B3LYP): 2.93 eV, direct, at Γ. On this structure r²SCAN's gap is 2.06 eV, and direct."]}, "run_times": {"this_calculation": ["The learned potential PET-OMat, first guess at the structure, which DFT may not use (28 atoms): 8 s on 4 vCPUs (AMD EPYC).", "Our DFT code, r²SCAN single point, 3 runs (28 atoms): from 33 s (9 k-points) to 80 s (12 k-points, spin-polarised) on 4 vCPUs, summing to 3.2 min.", "Our DFT code, r²SCAN single point, 2 runs (28 atoms, 50 k-points): 26 to 37 s each on 16 vCPUs.", "Our DFT code, r²SCAN relaxation, 2 runs (28 atoms): 14 s (8 k-points, 5 steps) and 51 s (12 k-points, 7 steps) on 16 vCPUs.", "Our DFT code, B3LYP relaxation (28 atoms, 9 k-points, 9 steps): 16 min on 32 vCPUs (AMD EPYC).", "Our DFT code, r²SCAN single point with band energies (28 atoms, 12 k-points, bands at 33 k-points): 53 s on 16 vCPUs (Intel Xeon).", "Our DFT code, r²SCAN single point with band energies (28 atoms, 12 k-points, bands at 4 k-points): 56 s on 4 vCPUs (Intel Xeon).", "Our DFT code, B3LYP single point (28 atoms, 8 k-points): 1.7 min on 32 vCPUs (AMD EPYC).", "Together these used 11 vCPU-hours."]}}